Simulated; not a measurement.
{"formula": "C10H3Cl6NO", "space_group": "P2_1", "property": "relaxed structure and formation energy", "method": {"name": "r²SCAN+rVV10", "program": "dft", "known_error": "On molecular and organic crystals with hydrogen in our tests, none with a Hubbard U, it put 14 formation energies 0.1 eV per atom below their measured enthalpies, and made volumes 5% too small, on average. Its competing phases and elements may have used any of our builds. Put on one zero, their energies agreed within 0.13 meV per atom in nine of ten, but about one magnetic run in fifty ended in another state."}, "notes": ["The hull is built from a list of measured and predicted phases of these elements, in the same method. Most of those were relaxed by a learned potential and then loosely by DFT, which in a few left the potential's cell as it was.", "The cohesive energy is relative to free atoms, and not to free molecules.", "An organic compound can lie far above the hull and still keep, since its bonds change only over high barriers.", "The groups are judged by their atoms' distances, and leave out bonds to metals.", "A label such as C1 counts that element's sites, in the structure's order.", "The formation energy is relative to graphite, H₂ molecules, O₂ molecules, N₂ molecules and Cl₂ molecules.", "Our list of phases has no other structure of this formula, so none was compared.", "In a crystal of molecules, the gap in r²SCAN+rVV10 was typically 35 to 45% narrower than by G₀W₀ in our tests."], "values": {"formation_energy_eV_per_atom": -0.126, "energy_above_hull_meV_per_atom": 225, "cohesive_energy_eV_per_atom": 4.87, "band_gap_eV": 3.15, "gap_is_direct": true, "least_direct_gap_eV": 3.15, "density_g_per_cm3": 1.88, "volume_Å3_per_atom": 15.42, "magnetic_order": "none", "covalent_groups_of_non_metals_per_formula_unit": {"C10H3Cl6NO": 1}, "dimensions_of_bonding": 0, "is_polar": true, "nearest_neighbours_Å": {"H–O": 0.97, "C–H": 1.08, "C–O": 1.34, "C–C": 1.37, "C–N": 1.38, "C–Cl": 1.69}, "neighbours": {"C1, C2, C5, C6 and C10": "2 C at 1.37 to 1.42 Å (107 to 122° apart) and 1 Cl at 1.70 to 1.72 Å", "C3": "1 H at 1.08 Å, 1 C at 1.37 Å and 1 N at 1.38 Å (C–C–N 107°)", "C4": "1 C at 1.37 Å, 1 N at 1.38 Å (C–C–N 108°) and 1 Cl at 1.69 Å", "C7": "2 C at 1.40 Å and 1 N at 1.41 Å", "C8": "1 H at 1.08 Å and 2 C at 1.38 and 1.39 Å (C–C–C 119°)", "C9": "1 O at 1.34 Å and 2 C at 1.39 and 1.40 Å", "H1 and H3": "1 C at 1.08 Å", "H2": "1 O at 0.97 Å, facing 1 Cl at 2.55 Å (O–H···Cl 130°)", "O": "1 H at 0.97 Å and 1 C at 1.34 Å", "N": "3 C (2 at 1.38 and 1 at 1.41 Å)", "Cl1, Cl2, Cl3, Cl4, Cl5 and Cl6": "1 C at 1.69 to 1.72 Å"}, "lowest_mixture_of_other_formulas": [{"formula": "C", "share_of_atoms": 0.369}, {"formula": "C2Cl6", "space_group": "Pnma", "share_of_atoms": 0.333, "formation_energy_eV_per_atom": -0.301, "structure_is_from": "the Materials Project"}, {"formula": "NH4Cl", "space_group": "P-43m", "share_of_atoms": 0.214, "formation_energy_eV_per_atom": -0.706, "structure_is_from": "the Materials Project"}, {"formula": "CO2", "space_group": "Pa-3", "share_of_atoms": 0.071, "formation_energy_eV_per_atom": -1.384, "structure_is_from": "the Materials Project"}, {"formula": "N2", "space_group": "P4_2/mnm", "share_of_atoms": 0.012, "formation_energy_eV_per_atom": -0.047, "structure_is_from": "the Materials Project"}], "energy_above_that_mixture_meV_per_atom": 225}, "measured": ["Measured at 193 K: a = 8.740 Å, b = 7.758 Å, c = 9.939 Å and β = 99.24° (Hopp et al., Journal of natural products, 2009; COD 1503682). The relaxed volume is 2.6% smaller. In the measured cell, the relaxed fractional coordinates put every atom but H within 0.12 Å of its measured place, and every H within 0.37 Å. A measured place of H is often rough, above all where it was found with X-rays, which hardly see H and put it too near the atom that it is bonded to. One C atom's 2 nearest C in the measured crystal lie at a mean of 1.36 Å, and in the relaxed one the same atoms lie at a mean of 1.39 Å. Either the calculation or the measurement may be at fault, since published coordinates are often much less sure than the cell.", "Measured: volume 15.84 Å³/atom (193 K, diffraction)."], "structure": {"cell": {"a": 8.721, "b": 7.666, "c": 9.806, "beta": 98.86}, "sites": [["C", "2a", 0.0038, 0.0232, 0.1012], ["C", "2a", 0.0844, 0.025, 0.986], ["C", "2a", 0.1098, 0.9969, 0.2181], ["C", "2a", 0.2388, 1, 0.0364], ["C", "2a", 0.3107, 0.3783, 0.5927], ["C", "2a", 0.36, 0.5518, 0.6084], ["C", "2a", 0.3975, 0.9488, 0.2628], ["C", "2a", 0.4046, 0.2415, 0.6462], ["C", "2a", 0.4489, 0.7767, 0.281], ["C", "2a", 0.493, 0.0856, 0.3178], ["H", "2a", 0.095, 0.9877, 0.3248], ["H", "2a", 0.2611, 0.6791, 0.1815], ["H", "2a", 0.3644, 0.1081, 0.6338], ["O", "2a", 0.3621, 0.6416, 0.2278], ["N", "2a", 0.2541, 0.9813, 0.1776], ["Cl", "2a", 0.0068, 0.0469, 0.8166], ["Cl", "2a", 0.1288, 0.3296, 0.5064], ["Cl", "2a", 0.1923, 0.5453, 0.9075], ["Cl", "2a", 0.2396, 0.7203, 0.5457], ["Cl", "2a", 0.3933, 0.991, 0.9521], ["Cl", "2a", 0.4284, 0.2942, 0.2875]], "relaxed_in": "r²SCAN+rVV10", "before_relaxation": {"source": "a measured one from the Crystallography Open Database", "space_group": "P2_1", "cell": {"a": 8.74, "b": 7.758, "c": 9.939, "beta": 99.24}, "sites": [["C", "2a", 0.0055, 0, 0.0994], ["C", "2a", 0.0834, 0.0029, 0.9868], ["C", "2a", 0.1117, 0.9789, 0.2133], ["C", "2a", 0.2378, 0.9842, 0.0365], ["C", "2a", 0.3131, 0.3713, 0.5943], ["C", "2a", 0.3608, 0.5388, 0.6116], ["C", "2a", 0.4014, 0.9372, 0.2598], ["C", "2a", 0.4026, 0.2366, 0.6435], ["C", "2a", 0.4515, 0.7692, 0.2811], ["C", "2a", 0.4925, 0.0726, 0.3124], ["H", "2a", 0.105, 0.9868, 0.308], ["H", "2a", 0.284, 0.6928, 0.19], ["H", "2a", 0.348, 0.1358, 0.625], ["O", "2a", 0.3672, 0.6331, 0.2298], ["N", "2a", 0.2554, 0.968, 0.175], ["Cl", "2a", 0.0043, 0.0218, 0.8202], ["Cl", "2a", 0.1301, 0.3258, 0.505], ["Cl", "2a", 0.1909, 0.5162, 0.9097], ["Cl", "2a", 0.2426, 0.7087, 0.5499], ["Cl", "2a", 0.3902, 0.9789, 0.9528], ["Cl", "2a", 0.428, 0.2773, 0.283]]}}, "notes_on_the_results": {"notes": ["DFT reaches this structure both by itself and after a learned potential has taken the relaxation's first steps. No distortion of lower symmetry was looked for, except any that an order of spins or orbitals brings, so the crystal may be unstable against one.", "The strongest bonds, judged by their lengths, form separate C₁₀H₃ONCl₆ groups, and the shortest contact between those is H–Cl at 2.55 Å. Between atoms other than H it is O–Cl at 2.77 Å.", "No moments survive from a start with parallel spins.", "The band gap is direct, at the zone-boundary point k = (0, 0, 0.5). The valence bands are as high at Γ, to within 0.01 eV. Here k is in the reciprocal axes of the conventional cell."]}, "run_times": {"relaxation_and_ground_state": ["The learned potential PET-MAD, first guess at the structure, which DFT may not use (42 atoms): 36 s on 4 vCPUs (AMD EPYC).", "r²SCAN+rVV10 single point, 2 runs (42 atoms, 18 k-points, spin-polarised): 16 to 28 s each on 16 vCPUs.", "r²SCAN+rVV10 relaxation, 3 runs (42 atoms): from 16 s (60 k-points, 2 steps) to 28 s (18 k-points, 10 steps) on 16 vCPUs (AMD EPYC), summing to 64 s.", "r²SCAN+rVV10 single point with band energies, 2 runs (42 atoms, 18 k-points): 32 s (bands at 22 k-points) and 49 s (bands at 68 k-points) on 16 vCPUs (Intel Xeon).", "Together these used 53 vCPU-minutes."]}}